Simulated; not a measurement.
{"subject": "Diffusion of In in place of Al, with one Al vacancy, along the Σ5 (310)[001] symmetric tilt boundary of RhAl (CsCl type)", "series": ["Vacancies, alone or with a guest, diffusing along the Σ5 (310)[001] symmetric tilt boundary of RhAl (CsCl type), in which the moving element changes", "Diffusion of In in place of Al, with one Al vacancy, along grain boundaries of RhAl (CsCl type), in which the boundary changes"], "method": "Plane-wave PAW r²SCAN, at a cutoff of 450 eV, with no spin–orbit coupling, zero-point energy, tunnelling or entropy. The periodic cell has 156 sites and one defect, 8.9 Å from its images. Its size is fixed, as are the atoms at its second boundary, 12.7 Å away. The perfect crystal's cell has 128 sites, and meshes that are about as dense. A learned potential proposed the defect's forms and the hops between them, some of several atoms at once, within about 4.5 Å of the boundary. An optimiser of ours then relaxed on r²SCAN's forces the forms that might be lowest, and the forms and saddles of the lowest routes, aiming at 0.03 eV/Å, on 5 k-points and with a Gaussian smearing of 0.25 eV. Those runs had no spin. It passed by those of the host's hops that the potential, corrected by the case's DFT results, put about 0.3 eV or more under their route's top. Hops in which atoms pass from site to site in a ring round the cell, or that take an antisite about half its width from the rest of the defect, were left out. Each relaxed hop was traced from end to end, in steps that move no atom by more than about 1 Å, so a short one may have no points but its ends and its top. No frequencies were calculated. Each energy is a single point on 27 k-points, with a search for lower electronic states, extrapolated from a smearing of 0.15 eV. There the program solves a few k-points and interpolates to the rest, and the search's trials take a coarser mesh. The other methods are such single points on r²SCAN's deciding structures, on 27 k-points, scaled to their own volume of RhAl: PBEsol (360 eV, lengths × 0.9977) and RPBE (360 eV, lengths × 1.0142). Lengths, charges and moments are r²SCAN's. A route is a chain of hops that carries In on without end, at least partly along the named direction, and its migration barrier is its highest point over that defect's lowest form. A guest and its vacancy or extra atom travel together, within about half the cell's width, so routes on which they part are left out. Of the host's atoms only Al was sent from site to site, so forms and routes with antisites weren't sought, though any that turned up count. They could raise or lower the barrier. Each migration barrier counts from the lowest state in its own cell, so where the boundary binds the mover it can have a higher one than the crystal and still carry more.", "known_errors": "In random cases without a gap, a second search, twice as hard and on another potential, changed the easiest direction's value by 0.03 eV on average (2% of the mean value), and by over 0.1 eV in 4 of 32, and the other direction's by 0.02 eV on average (1% of the mean value), and by over 0.1 eV in 3 of 32. In tests, mostly of metals' grain boundaries, a new search in a cell of about twice the area changed the easiest direction's value by 0.15 eV on average (8% of the mean value), and by over 0.1 eV in 7 of 12, and the other direction's by 0.13 eV on average (6% of the mean value), and by over 0.1 eV in 3 of 11. One ordered boundary or interface at 0 K isn't a real one, which is more disordered and has many routes. ", "lab_check": "Too few measurements could be compared to pass or fail our migration barriers in conducting compounds. The mean error of r²SCAN was 1.56 eV for 3 loosely measured activation energies of guests in films of TiN (205% of their size, with all of ours too high). Such measurements disagree widely, and a film may have open gaps between its grains.", "clean_boundary": {"method": "r²SCAN", "crystal": "CsCl type", "sigma": 5, "disorientation_deg": 36.87, "energy_J_m2": 1.503, "excess_volume_A": 0.47, "work_of_separation_J_m2": 3.5, "roomiest_hole_radius_A": 2.24, "roomiest_hole_radius_in_the_bulk_A": 1.67, "repeat_in_coincidence_cells": 1, "found_by": "A search of 1,000 trials on interatomic potentials, ranked by the learned PET-MAD, varied the grains' slide, the boundary's number of atoms and its repeat, at the crystal's composition. r²SCAN relaxed the lowest candidates, and this is the lowest of those that ended soundly, or the simplest that ties with it."}, "in_the_perfect_crystal": [{"defect": "In in place of Al, with one Al vacancy", "searched": {"PET-MAD": {"starts": 20, "forms": 4, "paths": 4}, "r²SCAN": {"forms": 4, "paths": 2}}, "forms": [{"form": "A", "In": {"neighbours_A": {"Rh": [2.62, 2.62, 2.62, 2.62, 2.69, 2.69, 2.69, 2.69], "Al": [2.99, 2.99, 2.99, 2.99, 3.09]}, "next_atom_beyond_those_A": 4.12, "Voronoi_volume_A3": 14.6, "from_the_nearest_Al_site_A": 0.09, "Bader_charge_e": 0.66}, "emptiest_Al_site_before_it_was_emptied": {"neighbours_A": {"Rh": [2.58, 2.58, 2.58, 2.58, 2.58, 2.58, 2.58, 2.58], "Al": [2.98, 2.98, 2.98, 2.98, 2.98, 2.98]}, "next_atom_beyond_those_A": 4.21, "Voronoi_volume_A3": 13.2}, "nearest_atom_to_that_site_now_A": 2.59, "In_to_that_A": 2.88, "over_the_lowest_form_eV": {"r²SCAN": 0.0}}], "main_hops": [{"hop": 1, "between_forms": ["A", "A"], "atoms_that_move_A": [["In", 2.79]], "In_at_the_top": {"neighbours_A": {"Rh": [2.42, 2.42, 2.42, 2.42]}, "next_atom_beyond_those_A": 3.31, "Voronoi_volume_A3": 18.3, "Bader_charge_e": 0.79}, "top_over_its_two_ends_eV": {"r²SCAN": [2.36, 2.36]}, "top_over_the_lowest_form_eV": {"r²SCAN": 2.36}}], "lowest_route_in_any_direction": {"hops_in_a_repeat": 5, "repeat_A": 2.98, "highest_hop": 1, "migration_barrier_eV": {"r²SCAN": 2.36, "PBEsol": 2.28, "RPBE": 2.02}}}], "at_the_boundary": [{"defect": "In in place of Al, with one Al vacancy", "searched": {"PET-MAD": {"starts": 91, "forms": 77, "paths": 128}, "r²SCAN": {"forms": 13, "paths": 7}}, "forms": [{"form": "A", "In": {"height_A": 0.0, "neighbours_A": {"Rh": [2.69, 2.69, 2.94, 2.95, 2.95, 2.95], "Al": [2.77, 3.25, 3.25, 3.25, 3.25]}, "next_atom_beyond_those_A": 3.59, "Voronoi_volume_A3": 19.4, "from_the_nearest_Al_site_A": 1.34}, "emptiest_Al_site_before_it_was_emptied": {"height_A": 1.3, "neighbours_A": {"Rh": [2.5, 2.5, 2.53, 2.53, 2.62, 2.62], "Al": [2.6, 2.84, 2.9, 2.98, 2.98, 3.13]}, "next_atom_beyond_those_A": 3.96, "Voronoi_volume_A3": 14.2}, "nearest_atom_to_that_site_now_A": 1.34, "In_to_that_A": 1.34, "over_the_lowest_form_eV": {"r²SCAN": 0.0}}, {"form": "B", "In": {"height_A": 1.12, "neighbours_A": {"Al": [2.55, 2.98, 3.0, 3.01, 3.02, 3.08], "Rh": [2.62, 2.63, 2.66, 2.67, 2.71, 2.71]}, "next_atom_beyond_those_A": 3.88, "Voronoi_volume_A3": 15.6, "from_the_nearest_Al_site_A": 0.19}, "emptiest_Al_site_before_it_was_emptied": {"height_A": 1.3, "neighbours_A": {"Rh": [2.5, 2.5, 2.53, 2.53, 2.62, 2.62], "Al": [2.6, 2.84, 2.9, 2.98, 2.98, 3.13]}, "next_atom_beyond_those_A": 3.96, "Voronoi_volume_A3": 14.2}, "nearest_atom_to_that_site_now_A": 2.25, "In_to_that_A": 3.84, "over_the_lowest_form_eV": {"r²SCAN": 1.12}}, {"form": "C", "In": {"height_A": 1.86, "neighbours_A": {"Rh": [2.59, 2.59, 2.74, 2.74, 2.77, 2.77, 2.78, 2.78], "Al": [2.98, 2.98, 2.98, 3.24]}, "next_atom_beyond_those_A": 3.81, "Voronoi_volume_A3": 15.9, "from_the_nearest_Al_site_A": 0.1}, "emptiest_Al_site_before_it_was_emptied": {"height_A": 3.06, "neighbours_A": {"Rh": [2.47, 2.47, 2.59, 2.59, 2.6, 2.6, 2.61, 2.61], "Al": [2.95, 2.98, 2.98, 2.98, 3.01, 3.2]}, "next_atom_beyond_those_A": 4.18, "Voronoi_volume_A3": 13.2}, "nearest_atom_to_that_site_now_A": 2.39, "In_to_that_A": 2.97, "over_the_lowest_form_eV": {"r²SCAN": 2.09}}, {"form": "D", "In": {"height_A": 3.03, "neighbours_A": {"Rh": [2.56, 2.56, 2.64, 2.65, 2.68, 2.68, 2.7, 2.7], "Al": [2.99, 2.99, 3.0, 3.03, 3.21]}, "next_atom_beyond_those_A": 4.14, "Voronoi_volume_A3": 14.6, "from_the_nearest_Al_site_A": 0.05}, "emptiest_Al_site_before_it_was_emptied": {"height_A": 1.94, "neighbours_A": {"Rh": [2.51, 2.51, 2.64, 2.64, 2.69, 2.69, 2.71, 2.71], "Al": [2.9, 2.98, 2.98, 3.01, 3.16]}, "next_atom_beyond_those_A": 3.88, "Voronoi_volume_A3": 14.4}, "nearest_atom_to_that_site_now_A": 2.57, "In_to_that_A": 2.95, "over_the_lowest_form_eV": {"r²SCAN": 2.58}}, {"form": "E", "In": {"height_A": 3.03, "neighbours_A": {"Rh": [2.58, 2.58, 2.66, 2.66, 2.66, 2.67, 2.67, 2.68], "Al": [2.98, 2.99, 3.02, 3.02, 3.05, 3.15]}, "next_atom_beyond_those_A": 4.19, "Voronoi_volume_A3": 14.2, "from_the_nearest_Al_site_A": 0.04}, "emptiest_Al_site_before_it_was_emptied": {"height_A": 1.94, "neighbours_A": {"Rh": [2.51, 2.51, 2.64, 2.64, 2.69, 2.69, 2.71, 2.71], "Al": [2.9, 2.98, 2.98, 3.01, 3.16]}, "next_atom_beyond_those_A": 3.88, "Voronoi_volume_A3": 14.4}, "nearest_atom_to_that_site_now_A": 2.42, "In_to_that_A": 4.24, "over_the_lowest_form_eV": {"r²SCAN": 2.67}}, {"form": "F", "In": {"height_A": 3.05, "neighbours_A": {"Rh": [2.56, 2.61, 2.62, 2.64, 2.64, 2.68, 2.69, 2.7], "Al": [2.96, 3.0, 3.02, 3.12, 3.2]}, "next_atom_beyond_those_A": 4.08, "Voronoi_volume_A3": 14.5, "from_the_nearest_Al_site_A": 0.09}, "emptiest_Al_site_before_it_was_emptied": {"height_A": 3.06, "neighbours_A": {"Rh": [2.47, 2.47, 2.59, 2.59, 2.6, 2.6, 2.61, 2.61], "Al": [2.95, 2.98, 2.98, 2.98, 3.01, 3.2]}, "next_atom_beyond_those_A": 4.18, "Voronoi_volume_A3": 13.2}, "nearest_atom_to_that_site_now_A": 2.39, "In_to_that_A": 2.89, "over_the_lowest_form_eV": {"r²SCAN": 2.68}}], "main_hops": [{"hop": 1, "between_forms": ["A", "B"], "atoms_that_move_A": [["Al", 2.91], ["In", 1.15]], "In_at_the_top": {"height_A": 1.02, "neighbours_A": {"Al": [2.59, 2.9, 3.04, 3.07, 3.11, 3.18], "Rh": [2.61, 2.63, 2.67, 2.69, 2.75, 2.78]}, "next_atom_beyond_those_A": 3.63, "Voronoi_volume_A3": 16.2}, "top_over_its_two_ends_eV": {"r²SCAN": [2.01, 0.89]}, "top_over_the_lowest_form_eV": {"r²SCAN": 2.01}}, {"hop": 2, "between_forms": ["C", "D"], "atoms_that_move_A": [["In", 2.92]], "In_at_the_top": {"height_A": 2.35, "neighbours_A": {"Rh": [2.43, 2.43, 2.5, 2.5]}, "next_atom_beyond_those_A": 3.31, "Voronoi_volume_A3": 19.9}, "top_over_its_two_ends_eV": {"r²SCAN": [2.33, 1.84]}, "top_over_the_lowest_form_eV": {"r²SCAN": 4.42}}, {"hop": 3, "between_forms": ["F", "E"], "atoms_that_move_A": [["Al", 2.97]], "Al_at_the_top": {"height_A": 2.49, "neighbours_A": {"Rh": [2.26, 2.27, 2.33, 2.34]}, "next_atom_beyond_those_A": 3.25, "Voronoi_volume_A3": 17.9}, "top_over_its_two_ends_eV": {"r²SCAN": [1.9, 1.9]}, "top_over_the_lowest_form_eV": {"r²SCAN": 4.57}}], "lowest_route_along_[001]": {"hops_in_a_repeat": 5, "repeat_A": {"[001]": 2.98, "[1-30]": 0.0}, "highest_hop": 1, "migration_barrier_eV": {"r²SCAN": 2.01, "PBEsol": 1.93, "RPBE": 1.86}}, "lowest_route_along_[1-30]": {"hops_in_a_repeat": 18, "repeat_A": {"[001]": 2.98, "[1-30]": 9.42}, "highest_hop": 3, "migration_barrier_eV": {"r²SCAN": 4.57, "PBEsol": 4.63, "RPBE": 4.2}}}], "result": {"in the perfect crystal": {"migration_barrier_eV": {"r²SCAN": 2.36, "PBEsol": 2.28, "RPBE": 2.02}}, "along [001]": {"migration_barrier_eV": {"r²SCAN": 2.01, "PBEsol": 1.93, "RPBE": 1.86}}, "along [1-30]": {"migration_barrier_eV": {"r²SCAN": 4.57, "PBEsol": 4.63, "RPBE": 4.2}}, "segregation_energy_eV_negative_if_bound": {"r²SCAN": -1.56, "PBEsol": -1.62, "RPBE": -1.49}, "easiest_top_over_the_lowest_state_in_the_perfect_crystal_eV": {"r²SCAN": 0.45, "PBEsol": 0.31, "RPBE": 0.36}, "easiest_direction_less_the_perfect_crystal_eV": {"r²SCAN": -0.36, "PBEsol": -0.35, "RPBE": -0.16}, "agreement": "The methods agree on the sign. In r²SCAN, PBEsol and RPBE the migration barrier is lower along the boundary. They span 0.20 eV, or 56% of the largest.", "with_the_segregation_energy_counted": {"about": "That difference plus the segregation energy is the change in the activation energy of the flux that this defect carries, while it's dilute and in equilibrium with the perfect crystal. A strongly bound one soon fills its sites, and then gains less. Another defect may carry more.", "easiest_direction_less_the_perfect_crystal_eV": {"r²SCAN": -1.92, "PBEsol": -1.96, "RPBE": -1.65}, "agreement": "The methods agree on the sign. In r²SCAN, PBEsol and RPBE that flux has a lower activation energy along the boundary. They span 0.31 eV, or 16% of the largest."}, "log10_rates": {"about": "The common logarithm of (kT/h) exp(−E/kT), per second, with that migration barrier as E. The prefactor is assumed, and entropies and correlation are left out, so it may be off by a few powers of ten. It's for a defect that is already there.", "at_100_C": {"easiest direction": {"r²SCAN": -14.3, "PBEsol": -13.2, "RPBE": -12.2, "spread": 2.1}, "perfect crystal": {"r²SCAN": -19.0, "PBEsol": -17.9, "RPBE": -14.4, "spread": 4.6}}, "at_400_C": {"easiest direction": {"r²SCAN": -1.9, "PBEsol": -1.3, "RPBE": -0.8, "spread": 1.1}, "perfect crystal": {"r²SCAN": -4.5, "PBEsol": -3.9, "RPBE": -2.0, "spread": 2.5}}}}, "structures": {"of": "In in place of Al, with one Al vacancy, at the boundary, relaxed in r²SCAN", "cell_A": [[8.9356, 0.0, 0.0], [0.0, 9.419, 0.0], [0.0, 0.0, 25.4271]], "boundary_at_z_A": 12.71, "symbols": "Rh Rh Rh Rh Rh Rh Rh Rh Rh Al Al Al Al Al Al Al Al Al Al Al Al Al Al Al Rh Rh Rh Rh Rh Rh Rh Rh Rh Rh Rh Rh Rh Rh Rh Rh Rh Rh Rh Rh Rh Rh Rh Rh Rh Rh Rh Rh Rh Rh Rh Rh Rh Rh Rh Rh Rh Rh Rh Rh Rh Rh Rh Rh Rh Rh Rh Rh Rh Rh Rh Rh Rh Rh Rh Rh Rh Rh Rh Rh Rh Rh Rh Rh Rh Rh Rh Rh Rh Al Al Al Al Al Al Al Al Al Al Al Al Al Al Al Al Al Al Al Al Al Al Al Al Al Al Al Al Al Al Al Al Al Al Al Al Al Al Al Al Al Al Al Al Al Al Al Al Al Al Al Al Al Al Al Al Al Al Al Al Al In", "lowest_form_A": [[0.0, 4.36, 0.0], [0.0, 1.32, 1.29], [0.0, 1.32, 24.13], [2.98, 4.36, 0.0], [2.98, 1.32, 1.29], [2.98, 1.32, 24.13], [5.96, 4.36, 0.0], [5.96, 1.32, 1.29], [5.96, 1.32, 24.13], [1.49, 8.92, 0.0], [1.49, 6.07, 1.3], [1.49, 3.24, 1.94], [1.49, 3.24, 23.49], [1.49, 6.07, 24.12], [4.47, 8.92, 0.0], [4.47, 6.07, 1.3], [4.47, 3.24, 1.94], [4.47, 3.24, 23.49], [4.47, 6.07, 24.12], [7.45, 8.92, 0.0], [7.45, 6.07, 1.3], [7.45, 3.24, 1.94], [7.45, 3.24, 23.49], [7.45, 6.07, 24.12], [0.0, 7.96, 2.08], [-0.0, 5.1, 3.07], [-0.0, 2.36, 4.03], [-0.0, 8.94, 4.97], [0.0, 6.11, 5.88], [0.0, 3.3, 6.88], [0.0, 0.49, 7.79], [0.0, 7.08, 8.71], [0.02, 4.3, 9.69], [0.0, 1.46, 10.72], [-0.01, 8.05, 11.42], [-0.07, 5.23, 12.72], [-0.01, 8.04, 14.0], [0.01, 1.46, 14.71], [0.02, 4.3, 15.74], [0.0, 7.08, 16.72], [0.01, 0.49, 17.64], [0.01, 3.3, 18.55], [0.0, 6.11, 19.55], [0.0, 8.94, 20.46], [-0.0, 2.35, 21.39], [-0.0, 5.1, 22.36], [-0.0, 7.96, 23.34], [2.98, 7.96, 2.08], [2.98, 5.1, 3.07], [2.98, 2.36, 4.03], [2.98, 8.94, 4.97], [2.98, 6.11, 5.88], [2.97, 3.3, 6.88], [2.97, 0.49, 7.79], [2.97, 7.08, 8.7], [2.96, 4.3, 9.69], [2.97, 1.46, 10.72], [2.99, 8.05, 11.42], [3.05, 5.23, 12.72], [2.99, 8.04, 14.0], [2.98, 1.46, 14.71], [2.96, 4.3, 15.74], [2.98, 7.08, 16.72], [2.97, 0.49, 17.64], [2.97, 3.3, 18.55], [2.98, 6.11, 19.55], [2.98, 8.94, 20.46], [2.98, 2.35, 21.39], [2.98, 5.1, 22.36], [2.98, 7.96, 23.34], [5.96, 7.96, 2.09], [5.96, 5.1, 3.07], [5.96, 2.36, 4.04], [5.96, 8.94, 4.97], [5.96, 6.11, 5.89], [5.96, 3.31, 6.89], [5.96, 0.49, 7.78], [5.96, 7.07, 8.71], [5.96, 4.3, 9.67], [5.96, 1.46, 10.67], [5.96, 8.08, 11.43], [5.96, 5.09, 12.72], [5.96, 8.08, 14.0], [5.96, 1.46, 14.76], [5.96, 4.3, 15.75], [5.96, 7.07, 16.72], [5.96, 0.49, 17.64], [5.96, 3.31, 18.54], [5.96, 6.11, 19.54], [5.96, 8.94, 20.45], [5.96, 2.36, 21.39], [5.96, 5.1, 22.36], [5.96, 7.96, 23.34], [1.49, 0.45, 3.07], [1.49, 7.06, 3.98], [1.49, 4.21, 4.97], [1.49, 1.42, 5.9], [1.49, 8.01, 6.86], [1.49, 5.21, 7.8], [1.49, 2.37, 8.85], [1.49, 8.98, 9.7], [1.49, 6.12, 10.79], [1.49, 0.27, 12.72], [1.49, 6.12, 14.64], [1.49, 8.98, 15.73], [1.49, 2.37, 16.58], [1.49, 5.21, 17.63], [1.49, 8.0, 18.57], [1.49, 1.42, 19.53], [1.49, 4.2, 20.46], [1.49, 7.06, 21.44], [1.49, 0.45, 22.36], [4.47, 0.45, 3.07], [4.47, 7.06, 3.99], [4.47, 4.21, 4.98], [4.47, 1.42, 5.9], [4.46, 8.01, 6.86], [4.44, 5.2, 7.81], [4.45, 2.36, 8.79], [4.46, 9.0, 9.69], [4.47, 6.16, 10.75], [4.45, 3.38, 11.42], [4.46, 0.47, 12.72], [4.45, 3.38, 14.01], [4.48, 6.16, 14.68], [4.46, 9.0, 15.74], [4.45, 2.36, 16.64], [4.45, 5.2, 17.62], [4.47, 8.0, 18.57], [4.47, 1.42, 19.53], [4.47, 4.2, 20.45], [4.47, 7.06, 21.44], [4.47, 0.45, 22.36], [7.45, 0.45, 3.07], [7.44, 7.06, 3.99], [7.45, 4.21, 4.98], [7.45, 1.42, 5.9], [7.45, 8.0, 6.86], [7.47, 5.2, 7.81], [7.46, 2.36, 8.79], [7.46, 9.0, 9.69], [7.44, 6.16, 10.75], [7.46, 3.38, 11.42], [7.45, 0.47, 12.72], [7.47, 3.38, 14.01], [7.44, 6.16, 14.68], [7.46, 9.0, 15.74], [7.47, 2.36, 16.64], [7.47, 5.2, 17.62], [7.45, 8.0, 18.57], [7.45, 1.42, 19.53], [7.45, 4.2, 20.45], [7.44, 7.06, 21.44], [7.45, 0.45, 22.36], [1.49, 3.04, 12.71]], "top_of_the_easiest_route_A": [[0.0, 4.36, 0.0], [0.0, 1.32, 1.29], [0.0, 1.32, 24.13], [2.98, 4.36, 0.0], [2.98, 1.32, 1.29], [2.98, 1.32, 24.13], [5.96, 4.36, 0.0], [5.96, 1.32, 1.29], [5.96, 1.32, 24.13], [1.49, 8.92, 0.0], [1.49, 6.07, 1.3], [1.49, 3.24, 1.94], [1.49, 3.24, 23.49], [1.49, 6.07, 24.12], [4.47, 8.92, 0.0], [4.47, 6.07, 1.3], [4.47, 3.24, 1.94], [4.47, 3.24, 23.49], [4.47, 6.07, 24.12], [7.45, 8.92, 0.0], [7.45, 6.07, 1.3], [7.45, 3.24, 1.94], [7.45, 3.24, 23.49], [7.45, 6.07, 24.12], [-0.01, 7.96, 2.08], [-0.01, 5.11, 3.06], [-0.02, 2.36, 4.02], [-0.02, 8.95, 4.96], [-0.02, 6.12, 5.86], [-0.03, 3.31, 6.86], [-0.03, 0.5, 7.76], [-0.03, 7.09, 8.69], [-0.06, 4.33, 9.63], [-0.1, 1.42, 10.62], [-0.04, 8.1, 11.42], [-0.09, 5.31, 12.72], [0.02, 8.05, 13.99], [0.06, 1.46, 14.72], [0.06, 4.28, 15.74], [0.02, 7.06, 16.73], [0.03, 0.48, 17.66], [0.03, 3.29, 18.56], [0.02, 6.1, 19.56], [0.02, 8.93, 20.47], [0.01, 2.35, 21.4], [0.01, 5.1, 22.37], [0.01, 7.96, 23.35], [2.97, 7.96, 2.08], [2.97, 5.11, 3.06], [2.96, 2.36, 4.03], [2.96, 8.95, 4.96], [2.96, 6.12, 5.87], [2.95, 3.31, 6.87], [2.95, 0.5, 7.77], [2.95, 7.09, 8.69], [2.96, 4.32, 9.68], [2.97, 1.48, 10.68], [2.95, 8.1, 11.43], [2.99, 5.3, 12.63], [3.02, 7.99, 14.01], [3.05, 1.26, 14.89], [3.03, 4.32, 15.9], [3.01, 7.05, 16.75], [3.01, 0.46, 17.69], [3.01, 3.28, 18.59], [3.0, 6.1, 19.57], [3.0, 8.93, 20.48], [2.99, 2.35, 21.41], [2.99, 5.1, 22.37], [2.98, 7.96, 23.35], [5.95, 7.96, 2.08], [5.95, 5.11, 3.06], [5.94, 2.36, 4.03], [5.94, 8.95, 4.96], [5.93, 6.12, 5.87], [5.93, 3.32, 6.87], [5.92, 0.5, 7.77], [5.92, 7.09, 8.69], [5.9, 4.32, 9.66], [5.9, 1.48, 10.69], [5.92, 8.11, 11.43], [5.97, 5.2, 12.66], [5.99, 8.04, 13.99], [6.01, 1.42, 14.76], [5.97, 4.28, 15.76], [6.0, 7.06, 16.74], [5.99, 0.48, 17.67], [5.99, 3.29, 18.57], [5.99, 6.1, 19.57], [5.98, 8.93, 20.47], [5.97, 2.35, 21.4], [5.97, 5.1, 22.37], [5.96, 7.96, 23.35], [1.48, 0.45, 3.06], [1.48, 7.06, 3.97], [1.47, 4.21, 4.96], [1.47, 1.43, 5.88], [1.46, 8.02, 6.84], [1.47, 5.22, 7.78], [1.46, 2.38, 8.78], [1.46, 9.0, 9.68], [1.45, 6.21, 10.73], [1.52, 0.42, 12.77], [1.51, 6.1, 14.68], [1.49, 8.93, 15.77], [1.52, 2.36, 16.62], [1.5, 5.2, 17.66], [1.52, 7.99, 18.58], [1.51, 1.41, 19.54], [1.51, 4.19, 20.47], [1.5, 7.05, 21.45], [1.5, 0.44, 22.37], [4.46, 0.45, 3.06], [4.45, 7.06, 3.97], [4.45, 4.21, 4.96], [4.44, 1.43, 5.88], [4.44, 8.02, 6.84], [4.42, 5.22, 7.78], [4.43, 2.38, 8.79], [4.43, 9.01, 9.67], [4.46, 6.2, 10.72], [4.49, 3.41, 11.61], [4.45, 0.5, 12.76], [2.73, 3.27, 13.86], [4.51, 6.08, 14.66], [4.54, 8.9, 15.78], [4.52, 2.35, 16.62], [4.53, 5.21, 17.68], [4.49, 7.99, 18.59], [4.49, 1.41, 19.54], [4.49, 4.19, 20.47], [4.48, 7.05, 21.45], [4.48, 0.44, 22.37], [7.44, 0.45, 3.06], [7.43, 7.06, 3.97], [7.43, 4.21, 4.96], [7.42, 1.43, 5.88], [7.42, 8.02, 6.84], [7.41, 5.22, 7.77], [7.4, 2.37, 8.76], [7.4, 8.98, 9.66], [7.41, 6.2, 10.75], [7.36, 3.41, 11.42], [7.45, 0.5, 12.74], [7.45, 3.39, 14.02], [7.45, 6.15, 14.71], [7.49, 9.01, 15.72], [7.48, 2.35, 16.63], [7.48, 5.17, 17.6], [7.47, 8.0, 18.58], [7.47, 1.41, 19.54], [7.46, 4.19, 20.46], [7.46, 7.05, 21.45], [7.46, 0.44, 22.37], [1.31, 3.34, 11.69]]}, "run_times": ["search for forms and paths on the learned potential PET-MAD (155 atoms): 2,094 s on 16 vCPUs (AMD EPYC 9755).", "force constants on the learned potential PET-MAD, from which DFT's optimiser starts, 7 runs (155 atoms): 36 to 264 s each on 8 vCPUs (AMD EPYC 9755).", "r²SCAN relaxations of forms, paths and saddles in the DFT code, 7 runs (155 atoms): 25 to 88 s each on one H100.", "search for forms and paths on the learned potential PET-MAD, 7 runs (127 to 155 atoms): 2 to 132 s each on 8 vCPUs (AMD EPYC 9755).", "r²SCAN single point, with a search for lower electronic states, in the DFT code, 11 runs (127 to 155 atoms): 35 to 45 s each on one H100.", "PBEsol stresses of the perfect crystal, for its lattice, in the DFT code (2 atoms): 10 s on 16 vCPUs (AMD EPYC).", "PBEsol single point, with a search for lower electronic states, in the DFT code, 5 runs (127 to 155 atoms): 18 to 26 s each on one H100.", "RPBE stresses of the perfect crystal, for its lattice, in the DFT code (2 atoms): 8 s on 16 vCPUs (AMD EPYC).", "RPBE single point, with a search for lower electronic states, in the DFT code, 5 runs (127 to 155 atoms): 18 to 32 s each on one H100.", "r²SCAN single point, with a search for lower electronic states, in the DFT code (156 atoms): 38 s on one H200.", "PBEsol single point, with a search for lower electronic states, in the DFT code (156 atoms): 18 s on one H200.", "RPBE single point, with a search for lower electronic states, in the DFT code (156 atoms): 21 s on one H200.", "r²SCAN relaxations of forms, paths and saddles in the DFT code, 5 runs (127 atoms): 188 to 483 s each on 8 vCPUs (AMD EPYC 9755).", "r²SCAN single point, with a search for lower electronic states, in the DFT code (128 atoms): 207 s on 16 vCPUs (AMD EPYC).", "PBEsol single point, with a search for lower electronic states, in the DFT code (128 atoms): 87 s on 16 vCPUs (AMD EPYC).", "RPBE single point, with a search for lower electronic states, in the DFT code (128 atoms): 80 s on 16 vCPUs (AMD EPYC)."]}